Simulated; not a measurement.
{"formula": "K2Pt(SH)6", "space_group": "P-3", "property": "spin–orbit splittings at the band edges", "method": {"name": "r²SCAN with spin–orbit coupling", "program": "dft", "known_error": "In our tests on 11 semiconductors with no atom heavier than tellurium, r²SCAN's split-off energies were typically 5% under the measured ones (in Carrier and Wei, arXiv:cond-mat/0403409), while its gaps are usually too narrow, and its spin splittings have had only one test against measurement (Sakano et al., arXiv:1205.3005)."}, "notes": ["The bands, and so the gap, were made self-consistent with spin–orbit coupling, with no atom moved.", "The crystal has an inversion, which with time reversal keeps every level twofold, so no band's spins are split.", "Coordinates of k are in the reciprocal axes of the conventional cell.", "The remaining notes are on the crystal's structure and ground state.", "The gap in r²SCAN+rVV10 is typically 20 to 30% too narrow, by our tests."], "caution": "The crystal's structure or ground state is in some doubt; see the notes after the results.", "structure": {"cell": {"a": 7.312, "c": 5.954}, "sites": [["K", "2d", "1/3", "2/3", 0.1799], ["Pt", "1a", 0, 0, 0], ["H", "6g", 0.0815, 0.2846, 0.6132], ["S", "6g", 0.0986, 0.7874, 0.7858]], "relaxed_in": "r²SCAN+rVV10", "starting_structure": "a calculated one, made by putting other elements into a structure from the Materials Project or the Crystallography Open Database and relaxing it with the learned potential PET-OMat"}, "values": {"r²SCAN_gap_without_the_coupling_eV": 2.24, "r²SCAN_gap_with_the_coupling_eV": 2.23, "valence_top_at": "near k = (0.29, −0.17, 0.42)", "conduction_bottom_at": "L", "valence_spin_splitting_meV": 0, "valence_spin_splitting_coefficient_α_eV_Å": 0, "conduction_spin_splitting_meV": 0, "conduction_spin_splitting_coefficient_α_eV_Å": 0}, "ground_state": {"method": "r²SCAN+rVV10", "program": "dft", "energy_above_hull_meV_per_atom": 9, "magnetic_order": "none"}, "notes_on_the_results": {"notes": ["Without the coupling, neither edge is a threefold level that lies clear of the other bands, so no split-off energy is given.", "The remaining notes are on the crystal's structure and ground state.", "The crystal's relaxation moved far from the starting structure."]}, "run_times": {"this_property": ["r²SCAN single point, 2 runs (15 atoms): 5 s (4×4×4 k-mesh) and 10 s (175 k-points) on 4 vCPUs (AMD EPYC).", "r²SCAN single point with band energies, 2 runs (15 atoms, 4×4×4 k-mesh): 5 s (bands at 70 k-points) and 7 s (bands at 78 k-points) on 16 vCPUs (AMD EPYC).", "r²SCAN single point with band energies (15 atoms, 4×4×4 k-mesh, bands at 38 k-points): 22 s on 4 vCPUs (Intel Xeon).", "r²SCAN+SOC single point with band energies (15 atoms, 4×4×4 k-mesh, with a search for the band edges over many further k-points): 12 s on 16 vCPUs (Intel Xeon).", "Together these used 8.9 vCPU-minutes."]}}